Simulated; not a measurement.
{"formula": "Lu5Sn3", "space_group": "P6_3/mcm", "property": "relaxed structure and ground state", "method": {"name": "revPBE+D3", "program": "dft", "in_general": "The crystal is relaxed with density functional theory in a plane-wave PAW code, using revPBE+D3, with spin. That is revPBE, a GGA functional, with the D3(BJ) correction for dispersion forces. DFT starts from a learned potential's guess (PET-MAD or PET-OMat) where that lies near the starting structure, and from the starting structure too where the guess goes far. A few collinear magnetic orders are tried wherever a moment survives, and the relaxation keeps the starting symmetry unless such an order lowers it. All this is at 0 K, for perfectly ordered crystals, without zero-point energy, spin–orbit coupling or a Hubbard U."}, "values": {"volume_Å3_per_atom": 25.37, "density_g_per_cm3": 10.07, "formation_energy_eV_per_atom": -0.709, "band_gap_eV": 0.0, "magnetic_order": "none"}, "structure": {"cell": {"a": 8.658, "c": 6.254}, "sites": [["Lu", "4d", "1/3", "2/3", 0], ["Lu", "6g", 0.2353, 0, 0.25], ["Sn", "6g", 0.604, 0, 0.25]], "relaxed_in": "revPBE+D3", "starting_structure": "a calculated one from the Materials Project", "before_relaxation": {"space_group": "P6_3/mcm", "cell": {"a": 8.708, "c": 6.368}, "sites": [["Lu", "4d", "1/3", "2/3", 0], ["Lu", "6g", 0.2373, 0, 0.25], ["Sn", "6g", 0.6054, 0, 0.25]]}}, "notes_on_the_results": {"notes": ["Relaxed Lu₅Sn₃: space group P6_3/mcm, 16 atoms in the primitive cell, 25.37 Å³ per atom, 10.07 g/cm³", "Neighbours: Lu1 has 6 Sn at 3.08 Å and 8 Lu (2 at 3.13 and 6 at 3.73 Å). Lu2 has 5 Sn (2 at 2.99, 1 at 3.19 and 2 at 3.42 Å) and 10 Lu (2 at 3.53 and 8 at 3.73 Å). Sn has 9 Lu at 2.99 to 3.42 Å and 2 Sn at 3.61 Å.", "Formation energy: −0.709 eV per atom, from hcp Lu (space group P6_3/mmc) and white Sn (space group I4_1/amd; revPBE+D3 puts this form 96 meV per atom lower than grey Sn).", "Magnetism: no moments. No lower state came from starting with parallel spins.", "Band gap (revPBE+D3): none, so it is a metal. The density of states at the Fermi level, averaged over about 0.1 eV, is 0.53 per eV per atom."]}, "run_times": {"this_calculation": ["revPBE+D3 single point, 5 runs (16 atoms): from 9 s (96 k-points, light settings) to 25 s (288 k-points) on 4 vCPUs (AMD EPYC), summing to 94 s.", "revPBE+D3 relaxation (16 atoms, 150 k-points, 5 steps): 23 s on 16 vCPUs (AMD EPYC).", "revPBE+D3 single point with band energies (16 atoms, 175 k-points, bands at 78 k-points): 17 s on 16 vCPUs (AMD EPYC).", "s-dftd3, D3 dispersion energies at several volumes (16 atoms): 1 s on 4 vCPUs (Intel Xeon).", "Together these used 17 vCPU-minutes."]}}